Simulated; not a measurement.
{"formula": "Co2FeSi", "space_group": "Fm-3m", "property": "relaxed structure and ground state", "method": {"name": "BLYP", "program": "dft", "in_general": "The crystal is relaxed with density functional theory in a plane-wave PAW code, using BLYP, a GGA functional, with spin. DFT starts from a learned potential's guess (PET-MAD or PET-OMat) where that lies near the starting structure, and from the starting structure too where the guess goes far. A few collinear magnetic orders are tried wherever a moment survives, and the relaxation keeps the starting symmetry unless such an order lowers it. All this is at 0 K, for perfectly ordered crystals, without zero-point energy, spin–orbit coupling, a Hubbard U or long-range dispersion forces."}, "values": {"volume_Å3_per_atom": 11.62, "density_g_per_cm3": 7.21, "formation_energy_eV_per_atom": -0.184, "band_gap_eV": 0.0, "magnetic_order": "ferromagnetic", "net_spin_moment_μB_per_formula_unit": 5.48, "largest_atomic_spin_moment_μB": 2.79}, "structure": {"cell": {"a": 5.708}, "sites": [["Co", "8c", 0.25, 0.25, 0.25], ["Fe", "4a", 0, 0, 0], ["Si", "4b", 0.5, 0.5, 0.5]], "relaxed_in": "BLYP", "starting_structure": "a calculated one from the Materials Project", "before_relaxation": {"space_group": "Fm-3m", "cell": {"a": 5.599}, "sites": [["Co", "8c", 0.25, 0.25, 0.25], ["Fe", "4a", 0, 0, 0], ["Si", "4b", 0.5, 0.5, 0.5]]}}, "notes_on_the_results": {"notes": ["Relaxed Co₂FeSi: space group Fm-3m, 4 atoms in the primitive cell, 11.62 Å³ per atom, 7.21 g/cm³", "Neighbours: Co has 4 Si at 2.47 Å, 4 Fe at 2.47 Å and 6 Co at 2.85 Å. Fe has 8 Co at 2.47 Å and 6 Si at 2.85 Å. Si has 8 Co at 2.47 Å and 6 Fe at 2.85 Å.", "Formation energy: −0.184 eV per atom, from ferromagnetic hcp Co (space group P6_3/mmc), ferromagnetic bcc Fe (space group Im-3m) and Si (space group Fd-3m).", "Magnetism: ferromagnetic, with a net moment of 5.48 μB per formula unit (μ₀M = 1.374 T). The moments within atomic spheres, whose radii are about 0.4 of each atom's shortest bond and so grow with it, are Co 1.37, Fe 2.79 μB.", "This is the lowest state found from nine collinear starts. On the structure relaxed from parallel spins, rougher runs with fewer k-points give the states these energies in meV per Co or Fe atom, by the share of pairs that are opposed: parallel, 0; 1/4 of Co–Fe at 2.47 Å and 1/3 of Co–Co at 2.85 Å (1.0 μB on Co), +77; 1/4 of Co–Fe at 2.47 Å and half of Co–Co at 2.85 Å (1.0 μB on Co), +87. With each relaxed and with the full k-points, the best other state of short period lies 81 meV per Co or Fe atom higher. An order that turns over less often, as with two layers up and two down, or unevenly, as with one spin in four, lies closer to parallel spins, at +67 meV per Co or Fe atom with the full k-points, but isn't counted as the best other state. The list leaves out further states, from +128 up.", "Band gap (BLYP): none, so it is a metal. The density of states at the Fermi level, averaged over about 0.1 eV, is 0.84 per eV per atom. Its spin polarisation is 56%, in favour of the minority spin."]}, "run_times": {"this_calculation": ["BLYP single point, 9 runs: from 4 s (4 atoms, 6×6×6 k-mesh, spin-polarised) to 21 s (16 atoms, 216 k-points, spin-polarised, light settings) on 4 vCPUs (AMD EPYC), summing to 71 s.", "BLYP single point (16 atoms, 490 k-points, spin-polarised): 7 s on 16 vCPUs (AMD EPYC).", "BLYP relaxation, 2 runs (4 atoms, spin-polarised, 5 steps): 7 s (1,024 k-points) and 13 s (17×17×17 k-mesh) on 4 vCPUs (AMD EPYC).", "BLYP relaxation, 3 runs (spin-polarised): from 6 s (8 atoms, 500 k-points, 6 steps) to 74 s (16 atoms, 210 k-points, 8 steps) on 16 vCPUs, summing to 90 s.", "BLYP single point, 3 runs (spin-polarised, light settings): from 9 s to 14 s (both of those: 4 atoms, 9×9×9 k-mesh) on 4 vCPUs (AMD EPYC), summing to 36 s.", "BLYP single point with band energies (4 atoms, 17×17×17 k-mesh, bands at 145 k-points, spin-polarised): 12 s on 4 vCPUs (AMD EPYC).", "Together these used 35 vCPU-minutes."]}}